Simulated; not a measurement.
{"formula": "MgPd6Ag3", "space_group": "P2_1/m", "property": "relaxed structure and formation energy", "method": {"name": "r²SCAN", "program": "dft", "known_error": "On alloys and other crystals with few anions or none in our tests, it missed measured formation enthalpies by 0.05 eV per atom and volumes by 1.5% on average. Its competing phases and elements may have used any of our builds. Put on one zero, their energies agreed within 0.13 meV per atom in nine of ten, but about one magnetic run in fifty ended in another state."}, "notes": ["A learned potential took the relaxation's first steps, and DFT finished it. No distortion of lower symmetry was looked for, except any that an order of spins or orbitals brings, so the crystal may be unstable against one.", "The hull is built from a list of measured and predicted phases of these elements, in the same method. Most of those were relaxed by a learned potential and then loosely by DFT, which in a few left the potential's cell as it was.", "In our tests the cohesive energies of 22 transition metals missed by 0.4 eV per atom on average, and a compound carries its elements' errors in proportion.", "The states at the Fermi level are averaged over about 0.1 eV.", "A label such as Pd1 counts that element's sites, in the structure's order.", "The formation energy is relative to hcp Mg, fcc Pd (ferromagnetic in r²SCAN, unlike the real metal; the moments lower that metal by about 10 meV per Pd atom) and fcc Ag.", "Our list of phases has no other structure of this formula, so none was compared."], "values": {"formation_energy_eV_per_atom": -0.213, "energy_above_hull_meV_per_atom": 21, "cohesive_energy_eV_per_atom": 3.71, "band_gap_eV": 0.0, "states_at_fermi_level_per_eV_per_atom": 0.49, "unenhanced_sommerfeld_coefficient_mJ_per_K2_per_mol_of_atoms": 1.16, "density_g_per_cm3": 10.44, "volume_Å3_per_atom": 15.7, "magnetic_order": "none", "dimensions_of_bonding": 3, "is_polar": false, "nearest_neighbours_Å": {"Mg–Pd": 2.69, "Pd–Pd": 2.75, "Pd–Ag": 2.78}, "neighbours": {"Mg": "10 Pd at 2.69 to 2.83 Å and 2 Mg at 3.03 Å [cuboctahedron]", "Pd1 and Pd4": "3 Mg at 2.73 to 2.83 Å, 5 Pd at 2.75 to 2.85 Å and 4 Ag at 2.84 to 2.91 Å [cuboctahedron]", "Pd2": "1 Mg at 2.70 Å, 6 Pd (2 at 2.79, 2 at 2.82 and 2 at 2.84 Å) and 5 Ag (2 at 2.80, 1 at 2.83 and 2 at 2.84 Å) [cuboctahedron]", "Pd3": "5 Pd (1 at 2.78 and 4 at 2.82 Å) and 7 Ag at 2.80 to 2.84 Å [cuboctahedron]", "Pd5": "2 Mg at 2.75 Å, 8 Pd at 2.75 to 2.80 Å and 2 Ag at 2.81 Å [cuboctahedron]", "Pd6": "1 Mg at 2.69 Å, 4 Ag (1 at 2.78, 1 at 2.80 and 2 at 2.82 Å) and 7 Pd at 2.78 to 2.85 Å [cuboctahedron]", "Ag1": "10 Pd at 2.78 to 2.89 Å and 2 Ag at 2.82 Å [cuboctahedron]", "Ag2 and Ag3": "8 Pd at 2.80 to 2.91 Å and 4 Ag at 2.82 Å [cuboctahedron]"}, "shortest_distances_of_other_pairs_Å": {"Mg–Ag": 3.86}, "lowest_mixture_of_other_formulas": [{"formula": "PdAg", "space_group": "R-3m", "share_of_atoms": 0.6, "formation_energy_eV_per_atom": -0.076, "structure_is_from": "the Materials Project"}, {"formula": "MgPd3", "space_group": "I4/mmm", "share_of_atoms": 0.4, "formation_energy_eV_per_atom": -0.471, "structure_is_from": "the Materials Project"}], "energy_above_that_mixture_meV_per_atom": 21}, "structure": {"cell": {"a": 8.833, "b": 3.994, "c": 8.899, "beta": 90.67}, "sites": [["Mg", "2e", 0.0579, 0.25, 0.386], ["Pd", "2e", 0.1384, 0.25, 0.6908], ["Pd", "2e", 0.349, 0.25, 0.2978], ["Pd", "2e", 0.5496, 0.25, 0.9], ["Pd", "2e", 0.7619, 0.25, 0.5049], ["Pd", "2e", 0.848, 0.25, 0.8034], ["Pd", "2e", 0.9534, 0.25, 0.1013], ["Ag", "2e", 0.2491, 0.25, 0.9978], ["Ag", "2e", 0.4468, 0.25, 0.5978], ["Ag", "2e", 0.6544, 0.25, 0.2035]], "relaxed_in": "r²SCAN", "before_relaxation": {"source": "a calculated one from the Alexandria database", "space_group": "P2_1/m", "cell": {"a": 8.942, "b": 4.02, "c": 8.999, "beta": 90.62}, "sites": [["Mg", "2e", 0.0578, 0.25, 0.3861], ["Pd", "2e", 0.1375, 0.25, 0.6904], ["Pd", "2e", 0.3485, 0.25, 0.2973], ["Pd", "2e", 0.55, 0.25, 0.9002], ["Pd", "2e", 0.7625, 0.25, 0.5056], ["Pd", "2e", 0.8478, 0.25, 0.8036], ["Pd", "2e", 0.9542, 0.25, 0.1015], ["Ag", "2e", 0.249, 0.25, 0.9971], ["Ag", "2e", 0.4467, 0.25, 0.5976], ["Ag", "2e", 0.6545, 0.25, 0.2041]]}}, "notes_on_the_results": {"notes": ["No lower state came from starting with parallel spins."]}, "run_times": {"relaxation_and_ground_state": ["The learned potential PET-MAD, first guess at the structure, which DFT may not use (20 atoms): 9 s on 4 vCPUs (Intel Xeon).", "r²SCAN single point (20 atoms, 36 k-points, spin-polarised): 52 s on 4 vCPUs (Intel Xeon).", "r²SCAN single point, 4 runs (20 atoms): from 9 s (108 k-points, light settings) to 60 s (108 k-points, spin-polarised, light settings) on 16 vCPUs (Intel Xeon), summing to 2.1 min.", "r²SCAN relaxation (20 atoms, 126 k-points, 6 steps): 37 s on 16 vCPUs (Intel Xeon).", "r²SCAN single point with band energies (20 atoms, 168 k-points, bands at 214 k-points): 56 s on 16 vCPUs (Intel Xeon).", "Together these used 63 vCPU-minutes."]}}